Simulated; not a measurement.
{"step": "CH3CH(CH3)O* → CH3C(CH3)O* + H*", "face": "W(110)", "about": "Part of a network of reactions for the thermal atomic layer deposition of W on itself. The slab was cut from the crystal at rev-vdW-DF2's lattice (a = 3.172 Å), and is 6.7 Å thick, with its lowest 50% of atoms held. In rev-vdW-DF2's tests of this slab with Cl, CO and an adatom, a finer k-mesh than the energies' moved an energy of adsorption by up to 0.04 eV (2.1%), a wider cell (where the site was the same) by 0.010 eV (0.5%), and more held layers by 0.02 eV (0.8%), where the percentages are of those energies' mean size.", "method": "Plane-wave PAW DFT in our DFT code. rev-vdW-DF2 made the structures and vibrations, from starts that learned potentials proposed, and r²SCAN+rVV10, optB88-vdW and RPBE are single points on those structures. optB88-vdW is close kin to rev-vdW-DF2, so their agreement shows little, and RPBE has no dispersion, so it binds large fragments too weakly. A star marks what is adsorbed. Each fragment is alone in its cell on a clean face, where a film that grows is crowded and rough. Energies are electronic, with no zero-point energy unless they say so. The slab is W64, with its lowest 32 atoms held, in a cell of 1.14 nm² by 25 Å, with a dipole correction. Its k-mesh is 3×3 for structures and 3×3 for energies, which are extrapolated from a Gaussian smearing of 0.2 eV. Each energy had a search for lower electronic states. rev-vdW-DF2's also tested for a magnet, and the other methods have spin only where it found one. Wavenumbers are with the slab held still, so by the reduced mass the stretch of a bond to one of its atoms is too low, by up to about half where that atom is much the lighter. Reactants and products are each at their lowest found, and apart, from runs that aren't among those timed here. Atoms count as bonded within 1.22 times the sum of their covalent radii plus 0.1 Å, and hollows of different stacking aren't told apart.", "search": "The learned potential PET-MAD began 18 scans and 40 guesses with the bonds half made, and refined the lowest, which it also tried at 24 other places. Another learned potential climbed from 32 copies of the lowest tops. DFT tried 3 of the lowest paths, and a lower one may exist. Moves between sites and conformers are taken to be faster than the step. One calculator jumped between all these structures, which is the likely cause of any warning on its trajectory's energy.", "known_errors": ["Against 15 barriers of small molecules on Ru, Rh, Ir and NiAl, derived from measurements (three are those of functionals that match molecular beams, one of them RPBE), the mean absolute error was 0.41 eV (46% of the mean size) in rev-vdW-DF2, 0.50 (55%) in r²SCAN+rVV10, 0.35 (39%) in optB88-vdW and 0.16 (18%) in RPBE. On average rev-vdW-DF2 put the 7 from the gas 0.56 eV (77%) too low, the 5 splittings on the surface 0.29 eV (31%) too low and the 3 recombinations 0.28 eV (22%) too high. In rev-vdW-DF2, 29 differences between them of over 0.2 eV (0.87 on average) were 58% off, and 86% had the right sign. So rev-vdW-DF2 missed our pass mark (0.2 eV and 25%, with differences under 50% off and 85% right in sign). RPBE met it. Trends between faces are barely tested. No measured case had a halogen, a precursor or a large ligand, or was on Mo or a silicide.", "A random 162 steps were searched again on PET-MAD alone, about three times as hard and from another seed. In rev-vdW-DF2 its top was over 0.1 eV lower (about 14% of a typical barrier) in 24, and that much higher in 11. Only 10 of the lower ones were converged saddles that lead to the products, and those were at most 0.5 eV lower.", "As a test of the program alone, VASP made r²SCAN+rVV10 single points on the same structures for 1099 steps of smaller fragments without spin. Its barriers differed from our DFT code's by a mean 0.004 eV (0.6% of their mean size), and by at most 0.03."], "outcome": "The top is a saddle that was converged on DFT's forces, with a negative curvature along its mode. DFT relaxations from its two sides gave the structures before and after it. Those could stop at 0.05 eV/Å, so either may be a shelf and no true minimum.", "top_above_the_reactants_eV": {"rev-vdW-DF2": 0.83, "r²SCAN+rVV10": 0.82, "optB88-vdW": 0.94, "RPBE": 0.98, "range": "0.16 eV, 18% of their mean size (0.12 eV without RPBE)"}, "reaction_energy_eV": {"rev-vdW-DF2": -0.12, "r²SCAN+rVV10": -0.24, "optB88-vdW": -0.04, "RPBE": 0.04, "range": "0.28 eV, 255% of their mean size (0.20 eV without RPBE)", "signs": "differ, but only by RPBE's"}, "rates": {"about": "By transition-state theory, at kT/h over the highest in free energy of the top and the two sides, with no tunnelling, diffusion or count of equivalent paths. Where two fragments meet, a constant is per site, and is to be multiplied by both coverages. The adsorbate's atoms vibrate harmonically on a rigid slab, with imaginary modes and those under 50 cm⁻¹ raised to that, which understates the entropy of what is loosely bound.", "°C": [200, 300, 400], "forward": {"rev-vdW-DF2_zero_point_change_to_the_top_eV": -0.19, "rev-vdW-DF2_prefactor_over_the_top_at_300_°C_per_s": "2.3e+12", "log10_rate_constant_per_s": {"rev-vdW-DF2": [5.5, 6.8, 7.7], "r²SCAN+rVV10": [5.6, 6.9, 7.8], "optB88-vdW": [4.3, 5.8, 6.9], "RPBE": [3.9, 5.5, 6.6], "range": [1.7, 1.4, 1.2], "range_without_RPBE": [1.3, 1.1, 0.9]}}, "backward": {"rev-vdW-DF2_zero_point_change_to_the_top_eV": 0.0, "rev-vdW-DF2_prefactor_over_the_top_at_300_°C_per_s": "1.0e+13", "log10_rate_constant_per_s": {"rev-vdW-DF2": [2.8, 4.6, 5.9], "r²SCAN+rVV10": [1.7, 3.7, 5.2], "optB88-vdW": [2.5, 4.4, 5.7], "RPBE": [3.0, 4.8, 6.0], "range": [1.3, 1.1, 0.8], "range_without_RPBE": [1.1, 0.9, 0.7]}}}, "in_rev-vdW-DF2": {"apart": {"CH3CH(CH3)O*": "O to 3 W", "CH3C(CH3)O*": "C to 1 W; O to 3 W", "H*": "H to 3 W"}, "along_the_path": {"before": {"eV_against_the_top_on_the_structures_mesh": -0.83, "parting_C5–H6_Å": 1.1, "bonded": "O to 3 W"}, "top": {"eV_against_the_top_on_the_structures_mesh": 0.0, "parting_C5–H6_Å": 1.56, "bonded": "C to 1 W; H to 1 W; O to 3 W"}, "after": {"eV_against_the_top_on_the_structures_mesh": -0.85, "parting_C5–H6_Å": 2.74, "bonded": "C to 1 W; H to 3 W; O to 3 W"}}, "at_the_top": {"bonds_to_the_slab_Å": {"C5–W(s)": [2.37], "H6–W(s)": [1.81], "O11–W(s)": [2.15, 2.22, 2.31]}, "own_bonds_Å": {"C1–C5": 1.51, "C5–C7": 1.51, "C5–O11": 1.44}, "bader_charge_e": -0.81, "bader_charges_e": {"C1": 0.03, "C5": 0.3, "C7": 0.02, "O11": -1.12}, "work_function_eV": {"clean": 5.02, "with_it": 4.22}, "d_band_centre_of_the_bonded_atoms_when_clean_eV": 0.0, "largest_move_of_a_slab_atom_Å": 0.1, "wavenumbers_cm-1": "1004i 90 114 138 194 218 243 250 287 411 481 501 581 714 894 914 971 1055 1131 1182 1346 1359 1385 1407 1415 1426 1783 2837 2908 2962 2974 3016 3023", "structure_Å": "C1 0.00 0.00 3.20; H2 -0.15 -1.02 3.59; H3 0.11 0.69 4.05; H4 -0.89 0.29 2.63; C5 1.24 0.03 2.34; H6 1.44 -1.35 1.65; C7 2.53 -0.08 3.12; H8 3.42 -0.10 2.45; H9 2.64 0.78 3.79; H10 2.53 -1.01 3.71; O11 1.29 1.19 1.48; W(s) 0.92 -0.61 0.08; W(s) -0.06 2.04 0.03; W(s) 2.79 1.98 0.04"}}, "run_times": ["a search for a fragment's poses with the learned potential PET-MAD (75 atoms): 425 s on 16 vCPUs (Intel Xeon).", "a search for a step's saddles with the learned potential PET-MAD (75 atoms): 952 s on 16 vCPUs (AMD EPYC).", "rev-vdW-DF2 search for a saddle and its ends in our DFT code, with the learned potential PET-MAD choosing the steps (75 atoms): 1,681 s on 16 vCPUs (AMD EPYC).", "rev-vdW-DF2 relaxation of a slab in our DFT code (64 atoms): 78 s on 16 vCPUs (Intel Xeon).", "rev-vdW-DF2 single point on a slab in our DFT code, with a search for lower electronic states, 3 runs (64 to 75 atoms): 122 to 500 s each on 16 vCPUs (AMD EPYC, Intel Xeon).", "r²SCAN+rVV10 single point on a slab in our DFT code, with a search for lower electronic states, 2 runs (64 to 75 atoms): 151 to 160 s each on 16 vCPUs (AMD EPYC).", "optB88-vdW single point on a slab in our DFT code, with a search for lower electronic states, 2 runs (64 to 75 atoms): 45 to 80 s each on 16 vCPUs (AMD EPYC, Intel Xeon).", "RPBE single point on a slab in our DFT code, with a search for lower electronic states, 2 runs (64 to 75 atoms): 29 to 63 s each on 16 vCPUs (AMD EPYC).", "searches for saddles and their ends with a learned potential, and not DFT (75 atoms): 20 s on one shared H100.", "rev-vdW-DF2 force constants of an adsorbate by finite differences in our DFT code, 2 runs (75 atoms): 1,410 to 2,747 s each on 16 vCPUs (AMD EPYC, Intel Xeon)."]}